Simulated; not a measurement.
{"formula": "ZnBeSe2", "space_group": "Pna2_1", "property": "electronic permittivity and Born charges", "method": {"name": "HSE06 perturbation theory, with the ions held, on the structure from r²SCAN", "program": "dft", "known_error": "In our tests of HSE06 on 19 crystals without moments, the electronic permittivity was typically 2% from the measured one, and at worst 35% too low."}, "notes": ["Those differ slightly, which adds to the error of any difference between the runs, and can by itself fail a check.", "The indices and the reflectance, at normal incidence, hold well below the gap and above the vibrations, and the polarisability is by Clausius and Mossotti's relation. A single permittivity is a mean over directions, and the single index and the reflectance follow from the mean electronic permittivity. The principal indices are listed lowest first, and the birefringence is their spread.", "Tensors have x along a and y in the plane of a and b, and a Born tensor is that of the atom at its site's listed position, with a row for each direction of the field. An element's sites are numbered in the structure's order.", "The structure's stability wasn't tested in HSE06.", "The remaining notes are on the crystal's structure and ground state.", "The gap in r²SCAN is typically 20 to 30% too narrow, by our tests."], "caution": "Some of these results are doubtful; see the notes after them.", "structure": {"cell": {"a": 6.584, "b": 7.651, "c": 6.283}, "sites": [["Zn", "4a", 0.0872, 0.1239, 0], ["Be", "4a", 0.0776, 0.6255, 0.0015], ["Se", "4a", 0.0683, 0.6108, 0.6435], ["Se", "4a", 0.0976, 0.1392, 0.6108]], "relaxed_in": "r²SCAN", "starting_structure": "a calculated one from the Alexandria database"}, "values": {"electronic_permittivity": 5.81, "refractive_index": 2.41, "principal_refractive_indices": [2.392, 2.411, 2.427], "birefringence": 0.035, "reflectance_below_the_gap": 0.171, "electronic_polarisability_Å3_per_formula_unit": 11.6, "electronic_permittivity_tensor": [[5.72, 0, 0], [0, 5.81, 0], [0, 0, 5.89]], "born_charges_e": [{"site": "Zn", "mean": 1.99, "tensor": [[1.92, -0.04, 0.04], [0.06, 1.98, 0.06], [-0.01, -0.06, 2.07]]}, {"site": "Be", "mean": 1.65, "tensor": [[1.66, 0.04, -0.04], [-0.06, 1.59, -0.07], [0.02, 0.07, 1.71]]}, {"site": "Se1", "mean": -1.82, "tensor": [[-1.68, -0.05, -0.02], [-0.06, -1.79, -0.07], [-0.03, -0.09, -1.99]]}, {"site": "Se2", "mean": -1.82, "tensor": [[-1.89, 0.08, 0.02], [0.05, -1.78, 0.05], [0.03, 0.06, -1.79]]}]}, "ground_state": {"method": "r²SCAN", "program": "dft", "energy_above_hull_meV_per_atom": 13, "magnetic_order": "none"}, "notes_on_the_results": {"notes": ["The field's k-mesh was a little too coarse. So HSE06's response is corrected by two thirds of the change that r²SCAN shows from that mesh to a converged one, since HSE06's electronic permittivity changed by about that share in our tests. Uncorrected, the mean electronic permittivity is 5.76."]}, "run_times": {"this_property": ["HSE06 single point (16 atoms, 8 k-points): 20 s on 16 vCPUs (AMD EPYC).", "HSE06 DFPT permittivity and Born charges with their ground state (16 atoms, 8 k-points): 10 min on 16 vCPUs (AMD EPYC).", "HSE06 DFPT permittivity and Born charges with their ground state (16 atoms, 36 k-points): 22 min on 32 vCPUs (AMD EPYC).", "r²SCAN DFPT permittivity and Born charges with their ground state (16 atoms, 8 k-points): 2.5 min on 4 vCPUs (AMD EPYC).", "r²SCAN DFPT permittivity and Born charges with their ground state (16 atoms, 36 k-points): 94 s on 16 vCPUs (AMD EPYC).", "r²SCAN DFPT permittivity and Born charges with their ground state (16 atoms, 36 k-points, further k-points of its own for the field's response): 31 s on 16 vCPUs (AMD EPYC).", "Together these used 15 vCPU-hours."]}}